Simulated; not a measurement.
{"property": "adsorption energy", "adsorbate": "Si2Cl6", "adsorbate_name": "hexachlorodisilane", "adsorbate_formula": "Cl6Si2", "surface": "bare anatase TiO₂(101)", "series": ["Adsorption of Si2Cl6 on bare oxides, changing the oxide"], "definition": "The energy of the slab with one adsorbate, less those of the relaxed clean slab and the free adsorbate, so that a negative one means binding. It has no zero-point, thermal or spin–orbit term.", "method": "Plane-wave PAW DFT, with a dipole correction and Gaussian smearing of 0.01 eV, extrapolated to none. r²SCAN+rVV10 relaxed the slabs at a cutoff of 570 eV with the Γ point. rev-vdW-DF2, RPBE-D3, HSE06-D3 and ωB97M-V are self-consistent single points on those structures, at 510 eV (570 for ωB97M-V). D3 is the dftd3 library's, with zero damping for RPBE and Becke–Johnson damping for HSE06. The free adsorbate is in a box, at Γ. The DFT code's cutoffs are the middle of a smooth edge, and its single points have its search for lower electronic states. The slab's runs have no spin, and that with the adsorbate was tested for a magnetic state.", "slab": "The slab was cut from the bulk crystal, with 4 corrugated layers, of which the lowest is held. Its back is bare and relaxed. Its cell has 96 O and 48 Ti, and one adsorbate on one side, which is 0.86 per nm².", "search": "The learned potential PET-MAD with D3 and another learned potential proposed poses from 240 starts and 48 further moves. DFT took a few steps in 10 trials, and went on to relax 4. The search was for the whole molecule, and didn't look for its reactions, whose products may lie much lower. Starts were put in contact, so a barrier may lie between the gas and a structure here.", "known_errors": "Against 25 measured energies of small molecules on bare MgO, TiO₂ and ZnO, r²SCAN+rVV10 passed our check. It missed them by 0.12 eV on average (20% of their mean), always binding too strongly, and changes between like cases by 0.08 eV (23%). The other methods' errors in the energies were 9% in rev-vdW-DF2, 17% in RPBE-D3, 24% in HSE06-D3 and 19% in ωB97M-V. None of those adsorbates had Cl or Si, so this case counts as unchecked. In 76 adsorptions of molecules on silicon and, less often, its oxide and nitride, mostly weak ones, the mean differences from our values corrected to CCSD(T) were 8% (0.05 eV) for r²SCAN+rVV10, 10% for rev-vdW-DF2, 12% for ωB97M-V, 15% for RPBE-D3 and 17% for HSE06-D3. In 70 random cases, two searches that were at least as thorough as this one differed by over 0.05 eV in five (by up to 1.2 eV, or about 50%), and in a sixth only one of them found a minimum with the molecule whole. So a lower structure is missed in a few per cent or more. In 25 cases, 1.3 to 2 times the area moved the energy by 0.02 eV on average (1%), and 0.19 at most. In 27 cases on nine crystalline faces, a slab half as thick again moved it by 0.01 eV on average (1%) and 0.08 at most, but on rutile TiO₂(110) the thickness moved it by up to 0.3 eV (12%).", "doubts": ["Some of these results are doubtful; see the notes after them."], "adsorption_energy_eV": {"r²SCAN+rVV10": -0.85, "rev-vdW-DF2": -0.65, "RPBE-D3": -0.66, "HSE06-D3": -1.11, "ωB97M-V": -0.95}, "agreement": "The 5 functionals agree on the sign. They span 0.46 eV, or 54% of r²SCAN+rVV10's value.", "lower_product_from_another_start": {"about": "So in r²SCAN+rVV10 the whole adsorbate is at best metastable. The barrier to this wasn't calculated and may be high, and other products may lie lower.", "mesh": "This state may have a partly filled band, so it and the clean slab also had single points with a Γ-centred 3×3 mesh. Those raise its energy in r²SCAN+rVV10 by 0.20 eV (9% of the first value), and give the values here. A rise from filling a band belongs to this coverage, and would be smaller for a more dilute adsorbate.", "binding": "It is split into Cl3OSi (with O from the slab, with no bond to the surface), Cl (bonded to the surface's Ti) and Cl2Si (bonded to the surface's O). Within the adsorbate 1 Si–Si and 1 Si–Cl bonds opened. Within the slab 3 Ti–O bonds opened.", "energy_from_the_same_zero_eV": {"r²SCAN+rVV10": -1.92, "rev-vdW-DF2": -1.69, "RPBE-D3": -1.58, "HSE06-D3": null, "ωB97M-V": null}, "why_null": {"HSE06-D3": "It was run only on the first mesh, which is too coarse for this state.", "ωB97M-V": "This state may have a partly filled band, which a hybrid with full exchange at long range doesn't suit."}, "the_same_on_the_first_mesh_which_is_too_coarse_eV": {"r²SCAN+rVV10": -2.13, "rev-vdW-DF2": -1.89, "RPBE-D3": -1.77, "HSE06-D3": -1.87, "ωB97M-V": null}}, "log10_of_the_desorption_rate_per_s": {"about": "Only an estimate, which takes the binding energy for the barrier. Its prefactor of 1e16 per second is assumed, and could be off by two or three powers of ten. Each 0.1 eV of error in the energy is about another, and r²SCAN+rVV10 mostly binds too strongly, so the true rate is probably higher, and may lie outside the range. A reaction may come first.", "150 °C": {"r²SCAN+rVV10": 6, "range_over_the_functionals": [3, 8]}, "300 °C": {"r²SCAN+rVV10": 9, "range_over_the_functionals": [6, 10]}}, "in_r²SCAN+rVV10": {"geometry": {"about": "A bond here is a distance within 0.4 Å of the sum of two covalent radii, or 0.3 Å with H.", "binding": "1 of its Cl is bonded to 1 Ti of the surface.", "bonds_to_the_surface": {"adsorbate Cl (which had bonds to 1 Si) to surface Ti (which had bonds to 5 O)": {"ang": [2.87], "bond_index_ICOBI": [0.14]}}, "height_of_its_lowest_Cl_over_the_outermost_O_ang": 1.87, "its_most_changed_bonds_free_and_adsorbed_ang": {"Si–Si": [[2.327, 2.37]], "Si–Cl": [[2.034, 2.059], [2.034, 2.053], [2.033, 2.041], [2.034, 2.029]]}, "largest_move_in_the_slab_but_for_H_ang": {"O": 0.08}, "shortest_distance_to_its_periodic_images_ang": 6.01}, "parts_of_the_energy_eV": {"straining_the_slab": 0.05, "straining_the_adsorbate": 0.19, "between_its_periodic_images_without_the_slab": -0.01, "joining_the_two_in_those_shapes": -1.08}, "rVV10's_term_within_the_whole_eV": -0.57, "bader_charges_e": {"net_on_the_adsorbate's_atoms": 0.04, "at_its_closest_bonds_before_and_after": {"adsorbate Cl (which had bonds to 1 Si)": [-0.76, -0.75], "surface Ti (which had bonds to 5 O)": [2.29, 2.3]}}, "dipole_of_the_free_adsorbate_debye": 0.0, "shift_of_the_vacuum_level_on_adsorption_eV": -0.29, "other_relaxed_structures_on_the_first_mesh": [{"binding": "Its Cl is near enough to the surface's Ti for a long or partial bond.", "closest_bonds": ["adsorbate Cl (which had bonds to 1 Si) to surface Ti (which had bonds to 5 O), 3.10 Å"], "energy_from_the_same_zero_eV": -0.74}], "structure": {"about": "In Å, from the slab's nearest atom, with z along the outward normal.", "cell_ang": [[11.325, 0.0, 0.0], [0.0, 10.247, 0.0], [0.0, 0.0, 34.0]], "adsorbate": ["Si -0.24 2.81 3.66", "Cl 0.29 -0.85 2.73", "Si -0.73 0.51 3.90", "Cl -0.25 -0.01 5.81", "Cl -2.72 0.25 3.60", "Cl -1.80 3.76 2.71", "Cl -0.28 3.53 5.57", "Cl 1.59 3.29 2.89"], "nearest_atoms_of_the_slab": ["Ti 0.00 0.00 0.00", "Ti -1.89 5.12 0.00", "O -0.06 1.63 0.84", "O 1.90 -0.49 0.14", "O 0.00 4.62 0.15", "O -3.78 1.61 0.82", "O -3.78 4.61 0.20", "O -1.90 -0.50 0.17", "O -1.89 3.18 -0.62", "O 3.77 1.59 0.83", "Ti 1.89 5.12 -0.02", "O 0.00 -1.95 -0.56", "O 1.88 3.16 -0.58", "O -1.88 6.73 0.85", "O 1.88 -3.52 0.84", "O 3.77 4.61 0.21", "Ti -3.77 0.00 -0.04", "Ti -0.01 2.79 -0.61"]}}, "orbital_levels_from_the_vacuum_eV": {"about": "A thin slab's edges differ from a thick crystal's, and may be those of either face. An empty level within 1.2 eV of the vacuum is left out.", "r²SCAN+rVV10": {"clean_slab_over_the_whole_zone": {"highest_filled": -7.73, "lowest_empty": -4.96}, "free_adsorbate": {"highest_filled": -7.79, "lowest_empty": -1.72}, "clean_slab_on_the_mesh": {"highest_filled": -7.85, "lowest_empty": -4.96}, "with_the_adsorbate_on_the_mesh": {"highest_filled": -7.56, "lowest_empty": -4.68, "shares_of_those_on_the_adsorbate": [0.0, 0.0]}}, "HSE06": {"clean_slab_over_the_whole_zone": {"highest_filled": -8.46, "lowest_empty": -4.55}, "free_adsorbate": {"highest_filled": -8.34, "lowest_empty": -1.53}, "clean_slab_on_the_mesh": {"highest_filled": -8.58, "lowest_empty": -4.55}, "with_the_adsorbate_on_the_mesh": {"highest_filled": -8.31, "lowest_empty": -4.28, "shares_of_those_on_the_adsorbate": [0.0, 0.0]}}}, "notes_on_the_results": {"doubts": ["In the product from another start the highest filled level lies on the slab, and in HSE06 is 3.7 eV above that of the clean one, when both are counted from the vacuum on the slab's far side. That is close to the clean one's gap on the relaxations' mesh (4.0 eV), given that a transfer of charge also shifts the bands. So electrons have probably gone into the slab's conduction band. That energy may then depend more than usual on the coverage and the functional, and a self-trapped state, which could be lower, wasn't searched for."]}, "runs_below": "They are those on the slab with its adsorbate, and any that ran out of memory. The references' had like inputs, and are left out with their warnings. The first steps were stopped after six on purpose, which the DFT code can call a failure.", "run_times": ["relaxations with a learned potential, and not DFT (152 atoms): 18 s on one shared H100.", "search for poses with the learned potential PET-MAD-S 1.6.0 and D3 (152 atoms): 1,304 s on 16 vCPUs (AMD EPYC).", "r²SCAN+rVV10 first steps from several poses in the DFT code, 3 runs (152 atoms): 245 to 509 s each on 8 vCPUs (AMD EPYC).", "r²SCAN+rVV10 relaxation, 4 runs (152 atoms): 56 to 281 s each on 8 vCPUs (AMD EPYC).", "r²SCAN+rVV10 single point, 3 runs (152 atoms): 284 to 637 s each on 8 vCPUs (AMD EPYC).", "rev-vdW-DF2 and RPBE single points, 2 runs (152 atoms): 70 to 85 s each on 8 vCPUs (AMD EPYC).", "HSE06 single point (152 atoms): 29 s on one H200.", "ωB97M-V single point, 2 runs (152 atoms): 32 to 50 s each on one H200.", "HSE06 single point (152 atoms): 18 s on one H100.", "r²SCAN+rVV10 single point (152 atoms): 708 s on 16 vCPUs (Intel Xeon).", "rev-vdW-DF2 single point (152 atoms): 122 s on 16 vCPUs (AMD EPYC).", "RPBE single point (152 atoms): 111 s on 16 vCPUs (AMD EPYC)."]}